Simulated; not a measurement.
{"formula": "NiPdAs", "space_group": "P-62m", "property": "optical response and colour of a metal", "method": {"name": "r²SCAN", "program": "dft", "known_error": "In our tests on 21 metals, its reflectance near 633 nm missed the measured one by 4 percentage points in the median, but by 19 to 28 in copper, TiN and AuAl₂, and in an earlier test by 38 in VN."}, "notes": ["The spectrum is that of independent particles, without local fields or spin–orbit coupling. The free electrons' damping isn't calculated, but taken as 0.1 eV. The transitions between bands are smeared by 0.1 eV, and their lifetimes, which would smooth peaks and dips, are left out.", "A reflectance is a flat surface's at normal incidence, and the colour is that of its mirror reflection in daylight. They and ε are means over polarisations. The film is free-standing and has that mean ε, and the sunlight is AM1.5G. The sphere is far smaller than the wavelength, and a value for a range is a mean over photon energy.", "The lowest plasmon is taken as the first energy at which ε₁ rises through zero with an ε₂ under 2, or under 5 if that zero is sharp. The strongest peak of energy loss can lie far higher. Over 8 eV ε₁ often grazes zero, so the plasmon can be many eV wide, and another zero could have counted. Its energy hasn't been tested against measurement.", "The remaining notes are on the crystal's structure and ground state.", "A real form can lie above another if it is made at high pressure or temperature. DFT can also misrank two forms, as r²SCAN puts rutile above anatase, and hcp Co above bcc."], "caution": "The crystal's structure or ground state is in some doubt; see the notes after the results.", "values": {"unscreened_plasma_energy_of_free_electrons_eV": 4.0, "least_unscreened_plasma_energy_over_polarisations_eV": 3.94, "polarisation_of_plasmon_and_onset": "none, as they are those of the mean ε", "lowest_plasmon_eV": 18.06, "interband_onset_eV": null, "reflectance_percent": {"450 nm": 49, "550 nm": 51, "633 nm": 52, "650 nm": 53}, "permittivity_at_633_nm": {"ε1": 0.47, "ε2": 19}, "interband_ε2": {"0.5 eV": 53, "0.75 eV": 26, "1 eV": 24, "1.25 eV": 23, "1.5 eV": 21, "2 eV": 19, "3 eV": 12, "5 eV": 6.4}, "colour_CIELAB": {"L*": 77, "a*": 1, "b*": 2, "C*": 2}, "sunlight_absorbed_by_an_opaque_piece_percent": 44, "daylight_through_a_10_nm_film_percent": 26, "width_of_hyperbolic_range_eV": 0.0, "absorption_of_a_small_sphere_in_water_um2_per_um3": {"400 to 700 nm": 17, "700 to 1350 nm": 6.1}, "mean_interband_ε2_from_800_to_2500_nm": 26}, "structure": {"cell": {"a": 6.176, "c": 3.753}, "sites": [["Ni", "3f", 0.2492, 0, 0], ["Pd", "3g", 0.5884, 0, 0.5], ["As", "1b", 0, 0, 0.5], ["As", "2c", "1/3", "2/3", 0]], "relaxed_in": "r²SCAN", "starting_structure": "a calculated one from the Materials Project"}, "ground_state": {"method": "r²SCAN", "program": "dft", "energy_above_hull_meV_per_atom": 27, "magnetic_order": "none"}, "notes_on_the_results": {"notes": ["The DFT code found the electrons' ground state again for the spectrum, with its own PAW datasets, at the structure that an earlier build had relaxed. The spectrum's ε₁ includes, at each photon energy, the part from the empty bands above those that are summed, and from the atoms' cores where their datasets allow that.", "The free electrons' plasma energy is 4.00 eV (3.9 across c and 4.1 along c). The mean ε₁ first rises through zero at 1.47 eV, but with an ε₂ of 22 that is too damped to count as a plasmon. The lowest zero that is sharp, or has little loss, is the plasmon at 18.06 eV.", "Up to 8 eV, the mean ε₂ of the transitions between bands has a local peak of 9.8 at 5.4 eV. It is already over 1 at 0.3 eV, the lowest energy that is looked at, so no onset is given. A clear window, in which it stays under 1 just above the plasmon, is looked for only where the plasmon lies under 5 eV.", "At 633 nm, by axis, ε is 0.88 + 22i across c and −0.37 + 14i along c. Depending on the polarisation, it reflects 55% across c and 48% along c, a contrast of 7 points.", "Between 0.5 and 5 eV, a small sphere of it in water absorbs with its most prominent peak at 4.60 eV, where its cross-section for each volume is 53 μm² per μm³ and ε is 0.57 + 6.3i for the polarisation that absorbs most. The sphere's plasmon needs ε₁ near −3.5 and a small ε₂.", "From 5.56 eV to 6.49 eV, ε₁ is negative for one polarisation and positive for another, and that is the widest of several such stretches. But to count as hyperbolic it has to be larger in size than ε₂ in both, and no such range is 0.05 eV wide. Within that stretch it comes nearest at 6.25 eV, where ε is −1.3 + 6.5i across c and 1.4 + 6.9i along c.", "The remaining notes are on the crystal's structure and ground state.", "The crystal lies 27 meV per atom above another structure of this formula, one built by analogy with a form of NiPdTe, in space group Pnma."]}, "run_times": {"this_property": ["r²SCAN single point with independent-particle optics (9 atoms, 588 k-points, 71 empty bands, k·p interpolation between the k-points): 47 s on 16 vCPUs (Intel Xeon)."]}}